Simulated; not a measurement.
{"formula": "Mg2InNbO6", "space_group": "R3", "property": "Raman spectrum", "method": {"name": "harmonic modes at Γ, from force constants, Born charges and Raman tensors by perturbation theory in r²SCAN, with Placzek's formula for a powder's areas at 532 nm and 300 K, off resonance", "program": "The DFT code, with our own scripts for the modes, their symmetries and their areas", "known_error": "In our tests on 40 insulators, half of 110 measured Raman lines were met within 1.4%, and nine in ten within 7%; the line of largest area was the one that is measured strongest in 8 of 10 crystals (whose spectra we took from memory), and no efficiency was set against a measured one."}, "notes": ["Strongest means of largest area. Widths aren't calculated, and a narrow line may stand taller.", "Only a few kinds of bond are examined in naming a mode's motion, so it may also stretch others.", "Stability away from Γ wasn't calculated.", "The remaining notes are on the crystal's structure and ground state.", "In a wide-gap oxide of Ti, V, Nb, Ta, Mo or W, the gap in r²SCAN is typically 0 to 15% below the measured edge of absorption, by our tests."], "caution": "Some of these results are doubtful; see the notes after them.", "values": {"lines_allowed_by_symmetry": 18, "strongest_line_cm-1": 282, "strongest_line_percent_of_area": 13, "strongest_line_efficiency_1e-9_per_cm_per_sr": 70, "total_efficiency_1e-9_per_cm_per_sr": 550, "lines": [{"frequency_cm-1": 168, "symmetry": "A", "area_percent_of_strongest": 11, "kinetic_energy_and_motion": "In 57%, O 20%"}, {"frequency_cm-1": 200, "symmetry": "E", "area_percent_of_strongest": 67, "kinetic_energy_and_motion": "In 54%, Nb 24%, O 19%"}, {"frequency_cm-1": 227, "symmetry": "A", "area_percent_of_strongest": 89, "kinetic_energy_and_motion": "Mg 47%, Nb 28%, O 22%"}, {"frequency_cm-1": 253, "symmetry": "E", "area_percent_of_strongest": 52, "kinetic_energy_and_motion": "O 59%, Mg 23%, Nb 18%"}, {"frequency_cm-1": 282, "symmetry": "E", "area_percent_of_strongest": 100, "kinetic_energy_and_motion": "O 89%"}, {"frequency_cm-1": 296, "symmetry": "E", "area_percent_of_strongest": 23, "kinetic_energy_and_motion": "Mg 44%, O 39%"}, {"frequency_cm-1": 308, "symmetry": "A", "area_percent_of_strongest": 15, "kinetic_energy_and_motion": "Mg 59%, O 39%; stretches Mg–O"}, {"frequency_cm-1": 353, "symmetry": "E", "area_percent_of_strongest": 24, "kinetic_energy_and_motion": "Mg 55%, O 38%; stretches Mg–O"}, {"frequency_cm-1": 363, "symmetry": "A", "area_percent_of_strongest": 56, "kinetic_energy_and_motion": "Mg 48%, O 32%, Nb 18%; stretches Mg–O"}, {"frequency_cm-1": 391, "symmetry": "A", "area_percent_of_strongest": 9, "kinetic_energy_and_motion": "O 85%"}, {"frequency_cm-1": 410, "symmetry": "E", "area_percent_of_strongest": 50, "kinetic_energy_and_motion": "O 62%, Mg 35%; stretches Mg–O"}, {"frequency_cm-1": 432, "symmetry": "A", "area_percent_of_strongest": 53, "kinetic_energy_and_motion": "O 88%; stretches Mg–O"}, {"frequency_cm-1": 456, "symmetry": "E", "area_percent_of_strongest": 32, "kinetic_energy_and_motion": "O 82%, Mg 16%; stretches Mg–O"}, {"frequency_cm-1": 536, "symmetry": "A", "area_percent_of_strongest": 29, "kinetic_energy_and_motion": "O 92%; stretches Mg–O"}, {"frequency_cm-1": 554, "symmetry": "E", "area_percent_of_strongest": 18, "kinetic_energy_and_motion": "O 90%; stretches Nb–O"}, {"frequency_cm-1": 564, "symmetry": "A", "area_percent_of_strongest": 65, "kinetic_energy_and_motion": "O 95%; stretches Nb–O"}, {"frequency_cm-1": 609, "symmetry": "E", "area_percent_of_strongest": 37, "kinetic_energy_and_motion": "O 95%; stretches Nb–O and Mg–O"}, {"frequency_cm-1": 752, "symmetry": "A", "area_percent_of_strongest": 56, "kinetic_energy_and_motion": "O 100%; stretches Nb–O"}], "optical_modes_by_where_symmetry_allows_them": {"Raman and infrared": "9A + 9E"}, "mean_electronic_permittivity": 4.18}, "structure": {"cell": {"a": 5.243, "c": 14.12}, "sites": [["Mg", "3a", 0, 0, 0], ["Mg", "3a", 0, 0, 0.4976], ["In", "3a", 0, 0, 0.7128], ["Nb", "3a", 0, 0, 0.207], ["O", "9b", 0.01, 0.7148, 0.1064], ["O", "9b", 0.0275, 0.3426, 0.2678]], "relaxed_in": "r²SCAN", "starting_structure": "a calculated one from the Alexandria database"}, "ground_state": {"method": "r²SCAN", "program": "dft", "energy_above_hull_meV_per_atom": 26, "magnetic_order": "none"}, "notes_on_the_results": {"notes": ["The line at 227 cm⁻¹ is 89% as strong as the strongest, so a small error could make them change places.", "For the three strongest lines, the sites with at least 15% of the kinetic energy are: O2 (47%) and O1 (42%) in the E line at 282 cm⁻¹; Mg2 (45%) and Nb (28%) in the A line at 227 cm⁻¹; In (54%) and Nb (24%) in the E line at 200 cm⁻¹. An element's sites are numbered in the structure's order.", "Polar modes are given at their transverse frequencies, with only the Raman area that is scattered within about 15 cm⁻¹ of those. Their longitudinal and oblique waves scatter at other frequencies, up to 771 cm⁻¹, and are left out of the lines, the total and the shares."]}, "run_times": {"this_property": ["r²SCAN DFPT Γ-point phonons, permittivity and Born charges with their ground state (10 atoms, 98 k-points, further k-points of its own for the field's response): 18 s on 16 vCPUs (AMD EPYC).", "r²SCAN DFPT Raman tensors and χ⁽²⁾ with their ground state (10 atoms, 3×3×3 k-mesh, 5×5×5 k-mesh for the density and further k-points of its own for the field's response): 40 s on 16 vCPUs (AMD EPYC).", "Together these used 15 vCPU-minutes."]}}